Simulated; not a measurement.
{"formula": "BaSi", "space_group": "Cmcm", "property": "Bader charges", "method": {"name": "r²SCAN, with Bader's analysis of the density", "program": "our DFT code", "known_error": "In our tests on over 100 crystals, our DFT code's and VASP's mean charges of an element differed by 0.01 e in the median, and by about 0.3 e at most, in perchlorates, where our DFT code's match a calculation with all the electrons."}, "notes": ["A Bader charge is not an oxidation state: in a salt it's usually smaller, and in an alloy it also counts how the atoms share the space.", "Our own script averages the atoms' charges, and gives any maximum of the density on a bond between two like atoms of a non-metal or metalloid to those atoms.", "Electrons between the atoms, as in an electride, count as an atom's unless the density has a maximum there.", "The remaining notes are on the crystal's structure and ground state.", "A crystal with this formula and space group has been made, but this one began from another, predicted structure, and needn't have the same arrangement of atoms."], "values": {"mean_charges_e": {"Ba": 1.11, "Si": -1.11}, "mean_basin_volumes_Å3": {"Ba": 30.8, "Si": 32.5}}, "structure": {"cell": {"a": 5.108, "b": 13.902, "c": 7.132}, "sites": [["Ba", "4c", 0, 0.0548, 0.25], ["Ba", "4c", 0, 0.7754, 0.25], ["Si", "8f", 0, 0.4194, 0.0781]], "relaxed_in": "r²SCAN", "starting_structure": "a calculated one from the Alexandria database"}, "ground_state": {"method": "r²SCAN", "program": "our DFT code", "energy_above_hull_meV_per_atom": 13, "magnetic_order": "none"}, "notes_on_the_results": {"notes": ["The remaining notes are on the crystal's structure and ground state.", "The crystal lies 13 meV per atom above another structure of this formula, a measured one (COD 2311051) in space group Cmcm too but with its atoms arranged differently."]}, "run_times": {"this_property": ["Our DFT code, r²SCAN single point with Bader charges (8 atoms, 360 k-points): 30 s on 4 vCPUs (Intel Xeon)."]}}